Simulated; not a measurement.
{"formula": "YAl7N8", "space_group": "Cm", "property": "Seebeck coefficient against doping and temperature", "of": {"carriers": "holes"}, "method": {"name": "Boltzmann equation at a constant relaxation time, on HSE06's bands with spin–orbit coupling, as our own script fitted them to its levels and r²SCAN's", "program": "The DFT code and BoltzTraP2 26.3.1"}, "notes": ["BoltzTraP2 interpolated the bands from 152 k-points that symmetry leaves distinct, and misses further points near the edges by about 1 meV.", "Each mass is that of one parabolic band with as many holes and the same conductivity or Seebeck coefficient.", "The values without an axis are for grains of all orientations side by side. In so low a symmetry the axes are the conductivity's principal ones, which are found anew at each doping and temperature.", "While one sign of carrier conducts, the coefficient depends on how the relaxation time changes with energy, and not on its length. The second set of values has scattering in proportion to the density of states, which in doped crystals missed measurements by more, nearly always falling short, and sometimes had the wrong sign.", "Doping only moves the Fermi level in the static crystal's bands, which is crude at 10²¹ per cm³. Phonon drag and polarons are left out, and whether the crystal can be so doped or so heated isn't calculated.", "The remaining notes are on the crystal's structure and ground state.", "The gap in r²SCAN is typically 20 to 30% too narrow, by our tests."], "caution": "Some of these results are doubtful; see the notes after them.", "values": {"net_doping_per_cm3": [1e+18, 1e+19, 1e+20, 1e+21], "seebeck_coefficient_microvolt_per_K": {"300 K": [724, 526, 329, 143], "600 K": [788, 590, 391, 194], "900 K": [826, 628, 430, 233]}, "seebeck_coefficient_with_scattering_by_density_of_states_microvolt_per_K": {"300 K": [661, 462, 266, 88], "600 K": [752, 554, 356, 165], "900 K": [807, 609, 411, 218]}, "seebeck_coefficient_by_axis_microvolt_per_K": {"best conducting": {"300 K": [707, 509, 312, 123], "600 K": [777, 579, 381, 202], "900 K": [821, 623, 424, 223]}, "second": {"300 K": [753, 554, 358, 169], "600 K": [800, 601, 403, 185], "900 K": [827, 628, 430, 236]}, "third": {"300 K": [712, 514, 317, 131], "600 K": [787, 588, 390, 196], "900 K": [841, 643, 445, 251]}}, "conductivity_over_relaxation_time_1e18_per_ohm_m_s": {"300 K": [0.0055, 0.055, 0.54, 4.6], "600 K": [0.0034, 0.034, 0.33, 3.0], "900 K": [0.0025, 0.025, 0.25, 2.3]}, "conductivity_over_relaxation_time_by_axis_1e18_per_ohm_m_s": {"best conducting": {"300 K": [0.008, 0.079, 0.77, 6.1], "600 K": [0.0043, 0.043, 0.43, 3.9], "900 K": [0.0032, 0.032, 0.31, 2.9]}, "second": {"300 K": [0.0057, 0.057, 0.57, 5.5], "600 K": [0.0042, 0.042, 0.42, 3.7], "900 K": [0.0031, 0.031, 0.31, 2.8]}, "third": {"300 K": [0.0028, 0.027, 0.27, 2.1], "600 K": [0.0016, 0.016, 0.16, 1.4], "900 K": [0.0012, 0.012, 0.12, 1.1]}}, "fermi_level_below_the_valence_band_top_eV": {"300 K": [-0.16, -0.1, -0.04, 0.03], "600 K": [-0.38, -0.26, -0.14, -0.01], "900 K": [-0.62, -0.44, -0.26, -0.07]}, "conductivity_mass_in_electron_masses": {"300 K": [5.1, 5.1, 5.2, 6.2], "600 K": [8.3, 8.3, 8.4, 9.4], "900 K": [11, 11, 11, 12]}, "seebeck_mass_in_electron_masses": {"300 K": [6.0, 6.0, 5.9, 5.7], "600 K": [4.9, 4.9, 4.9, 4.6], "900 K": [4.4, 4.4, 4.4, 4.2]}, "highest_power_factor_over_relaxation_time_1e10_W_per_m_K2_s": {"300 K": 9.8, "600 K": 11, "900 K": 12}, "doping_at_that_power_factor_per_cm3": {"300 K": 7e+20, "600 K": 1e+21, "900 K": 1e+21}, "seebeck_coefficient_at_that_power_factor_microvolt_per_K": {"300 K": 175, "600 K": 194, "900 K": 233}, "gap_of_these_bands_eV": 4.52}, "structure": {"cell": {"a": 10.182, "b": 6.377, "c": 7.505, "beta": 132.21}, "sites": [["Y", "2a", 0, 0, 0], ["Al", "2a", 0.0957, 0, 0.6747], ["Al", "2a", 0.5066, 0, 0.017], ["Al", "2a", 0.5782, 0, 0.6701], ["Al", "4b", 0.2526, 0.2555, 0.5069], ["Al", "4b", 0.3453, 0.2474, 0.1841], ["N", "2a", 0.219, 0, 0.0078], ["N", "2a", 0.285, 0, 0.6752], ["N", "2a", 0.7011, 0, 0.0124], ["N", "2a", 0.7467, 0, 0.6391], ["N", "4b", 0.0348, 0.2706, 0.1953], ["N", "4b", 0.4445, 0.2547, 0.5126]], "relaxed_in": "r²SCAN", "starting_structure": "an ordered model of a disordered alloy, made by putting other elements into a structure from the Materials Project or the Crystallography Open Database and relaxing it with the learned potential PET-OMat"}, "ground_state": {"method": "r²SCAN", "program": "dft", "energy_above_hull_meV_per_atom": 152, "magnetic_order": "none"}, "notes_on_the_results": {"notes": ["The holes are so heavy that they may hop rather than move in bands, which the calculation assumes.", "The bands are r²SCAN's, corrected by a fit to HSE06's own levels at 57 k-points. Near the edges the fit misses a point that is left out of it by about 3 meV, on average.", "The bands have a gap of 4.52 eV, against a gap of 3.78 eV in r²SCAN with spin–orbit coupling.", "Within 0.3 eV of their top, the valence bands have maxima at the zone-boundary point k = (0.5, 0.5, 0) (2 valleys), at a point near k = (0.86, 0, −0.03) (2 valleys, with one spin, 0.20 eV lower) and at a point near k = (0.89, 0, −0.04) (one valley, with one spin, 0.21 eV lower). Here k is in the reciprocal axes of the conventional cell. Valleys with a barrier of under 15 meV between them count as one. Where the coupling parts the spins, a valley that is named for a point may lie beside it.", "The highest power factor is sought among the dopings of 10¹⁷ to 10²¹ per cm³ that give the coefficient the carriers' own sign, and leave the Fermi level within 0.5 eV of the gap. At 600 and 900 K it is still rising at one of those limits."], "on_the_method": {"known_error": "In our only tests with gaps over 1 eV in r²SCAN, on three oxides and TiCoSb, whose gaps reach 2.2 eV, it fell short of all 14 measured coefficients, typically by a third."}}, "run_times": {"this_property": ["r²SCAN+SOC single point with band energies, 5 runs (16 atoms, 45 k-points): from 9 s (bands at 10 k-points) to 26 s (bands at 69 k-points) on 16 vCPUs (AMD EPYC), summing to 85 s.", "Gaussian-process model of a hybrid's correction to the bands, 3 runs: 2 to 3 s each on 4 vCPUs (AMD EPYC), summing to 7 s.", "HSE06+SOC single point with band energies, 2 runs (16 atoms, 3×3×3 k-mesh, light settings): 2.1 min (bands at 27 k-points) and 3.0 min (bands at 20 k-points) on 16 vCPUs (AMD EPYC).", "BoltzTraP2, band interpolation and Boltzmann transport (16 atoms, 20 bands, 152 irreducible k-points): 12 s on 4 vCPUs (AMD EPYC).", "BoltzTraP2, band interpolation and search for valleys (16 atoms, 20 bands, 152 irreducible k-points): 5 s on 4 vCPUs (AMD EPYC).", "Together these used 1.7 vCPU-hours."]}}